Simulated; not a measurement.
{"formula": "NiSnSe", "space_group": "Pca2_1", "property": "plasma frequency and Fermi velocity", "method": {"name": "r²SCAN", "program": "The DFT code and BoltzTraP2 26.3.1", "known_error": "In our tests on 28 metals, its plasma frequencies missed the measured ones by 13% in the median and were mostly too high, most of all in the magnets Fe and FeSn, at 1.7 and 2.6 times the measured."}, "notes": ["BoltzTraP2 interpolated the bands from 396 irreducible k-points. The sums over the Fermi surface are at 300 K, without spin–orbit coupling. The plasma frequency is Drude's, unscreened. All electrons are taken to have one mean free path λ, which isn't calculated. Correlations that make electrons heavier are left out."], "caution": "Some of these results are doubtful; see the notes after them.", "values": {"plasma_frequency_eV": 1.08, "rms_fermi_velocity_1e5_m_per_s": 2.56, "resistivity_times_mean_free_path_1e-16_ohm_m2": 113, "lowest_plasma_frequency_eV": 0.84, "highest_plasma_frequency_eV": 1.39, "resistivity_times_mean_free_path_along_best_axis_1e-16_ohm_m2": 72.4, "resistivity_times_mean_free_path_along_worst_axis_1e-16_ohm_m2": 180}, "structure": {"cell": {"a": 6.073, "b": 6.055, "c": 6.054}, "sites": [["Ni", "4a", 0.011, 0.2317, 0], ["Sn", "4a", 0.1284, 0.6255, 0.1242], ["Se", "4a", 0.1285, 0.1235, 0.3671]], "relaxed_in": "r²SCAN", "starting_structure": "a calculated one from the Alexandria database"}, "ground_state": {"method": "r²SCAN", "program": "dft", "energy_above_hull_meV_per_atom": 15, "magnetic_order": "none"}, "notes_on_the_results": {"notes": ["The plasma frequency is 1.39 eV along b, 0.93 along c and 0.84 along a, with a root mean square of 1.08. On their own k-mesh, these sums have 0.13 states per eV and atom at the Fermi level.", "The resistivity times λ is 72.4 × 10⁻¹⁶ Ω m² along b, 141 along c and 180 along a, with a harmonic mean of 113.", "In this method it has few carriers, whose number rests on a slight overlap of the bands, so these figures are only rough.", "The remaining notes are on the crystal's structure and ground state.", "The crystal lies 15 meV per atom above another structure of this formula, one built by analogy in space group Pbca."]}, "run_times": {"this_property": ["r²SCAN single point with band energies, 5 runs (12 atoms, 200 k-points): from 23 s (bands at 75 k-points) to 86 s (bands at 320 k-points) on 16 vCPUs (Intel Xeon), summing to 4.3 min.", "BoltzTraP2, band interpolation and Boltzmann transport, 3 runs (12 atoms, 6 bands): from 2 s (75 irreducible k-points) to 3 s (396 irreducible k-points) on 4 vCPUs (Intel Xeon), summing to 7 s.", "Together these used 69 vCPU-minutes."]}}